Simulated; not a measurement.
{"formula": "Mo2Ni3Pt3", "space_group": "Immm", "property": "Bader charges", "method": {"name": "r²SCAN, with Bader's analysis of the density", "program": "our DFT code", "known_error": "In our tests on over 100 crystals, our DFT code's and VASP's mean charges of an element differed by 0.01 e in the median, and by about 0.3 e at most, in perchlorates, where our DFT code's match a calculation with all the electrons."}, "notes": ["Sites are numbered by element in the order of the structure's list, and are given only where an element's atoms differ by 0.05 e or more.", "A Bader charge is not an oxidation state: in a salt it's usually smaller, and in an alloy it also counts how the atoms share the space.", "Our own script averages the atoms' charges, and gives any maximum of the density on a bond between two like atoms of a non-metal or metalloid to those atoms.", "Electrons between the atoms, as in an electride, count as an atom's unless the density has a maximum there.", "The values leave out spin–orbit coupling.", "The remaining notes are on the crystal's structure and ground state.", "r²SCAN can give a metal moments that are too large, or that the real one lacks, and can choose the wrong order."], "caution": "The crystal's structure or ground state is in some doubt; see the notes after the results.", "values": {"mean_charges_e": {"Mo": 0.72, "Ni": 0.18, "Pt": -0.66}, "charges_of_unlike_sites_e": {"Ni1": 0.36, "Ni2": 0.1, "Pt1": -0.48, "Pt2": -0.75}, "mean_basin_volumes_Å3": {"Mo": 12.9, "Ni": 10.6, "Pt": 17.0}}, "structure": {"cell": {"a": 3.665, "b": 3.788, "c": 15.659}, "sites": [["Mo", "4i", 0, 0, 0.2493], ["Ni", "2a", 0, 0, 0], ["Ni", "4j", 0.5, 0, 0.3747], ["Pt", "2c", 0.5, 0.5, 0], ["Pt", "4j", 0.5, 0, 0.1238]], "relaxed_in": "r²SCAN", "starting_structure": "a calculated one from the Alexandria database"}, "ground_state": {"method": "r²SCAN", "program": "our DFT code", "energy_above_hull_meV_per_atom": 86, "magnetic_order": "ferrimagnetic", "kind_of_order_is_decided_in_this_method": false}, "notes_on_the_results": {"notes": ["The remaining notes are on the crystal's structure and ground state.", "The magnetic order is undecided, since the lowest states are too close to rank with confidence."]}, "run_times": {"this_property": ["Our DFT code, r²SCAN single point with Bader charges (16 atoms, 400 k-points, spin-polarised): 3.5 min on 16 vCPUs (Intel Xeon)."]}}